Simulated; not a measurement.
{"formula": "Cs2RbInF6", "space_group": "Fm-3m", "property": "spin–orbit splittings at the band edges", "method": {"name": "r²SCAN with spin–orbit coupling", "program": "dft", "known_error": "In our tests on 11 semiconductors with no atom heavier than tellurium, r²SCAN's split-off energies were typically 5% under the measured ones (in Carrier and Wei, arXiv:cond-mat/0403409), while its gaps are usually too narrow, and its spin splittings have had only one test against measurement (Sakano et al., arXiv:1205.3005)."}, "notes": ["The bands, and so the gap, were made self-consistent with spin–orbit coupling, with no atom moved.", "The crystal has an inversion, which with time reversal keeps every level twofold, so no band's spins are split.", "The remaining notes are on the crystal's structure and ground state.", "The gap of a halide in r²SCAN is typically 25 to 35% too narrow, by our tests."], "values": {"r²SCAN_gap_without_the_coupling_eV": 6.35, "r²SCAN_gap_with_the_coupling_eV": 6.34, "valence_top_at": "L", "conduction_bottom_at": "Γ", "valence_spin_splitting_meV": 0, "valence_spin_splitting_coefficient_α_eV_Å": 0, "conduction_spin_splitting_meV": 0, "conduction_spin_splitting_coefficient_α_eV_Å": 0}, "structure": {"cell": {"a": 9.464}, "sites": [["Cs", "8c", 0.25, 0.25, 0.25], ["Rb", "4a", 0, 0, 0], ["In", "4b", 0.5, 0.5, 0.5], ["F", "24e", 0.2804, 0, 0]], "relaxed_in": "r²SCAN", "starting_structure": "a calculated one from the Materials Project"}, "ground_state": {"method": "r²SCAN", "program": "dft", "energy_above_hull_meV_per_atom": 0, "magnetic_order": "none"}, "notes_on_the_results": {"notes": ["Without the coupling, neither edge is a threefold level that lies clear of the other bands, so no split-off energy is given."]}, "run_times": {"this_property": ["r²SCAN+SOC single point with band energies (10 atoms, 4×4×4 k-mesh, with a search for the band edges over many further k-points): 4 s on 16 vCPUs (AMD EPYC)."]}}